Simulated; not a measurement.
{"series": "O K edges: added H atoms in amorphous In–Ga–Zn oxide (In:Ga:Zn = 1:3:6)", "what_changes": "the site", "about": "These values are gathered from the members' own records, and the series may have further members that aren't given here. A pair of members is compared in the methods that have both. The methods disagree on it if two put it in opposite orders, each by more than any stated margin, and it's otherwise too close to tell if one is within that margin. Signs are counted likewise. A percentage is null where the mean size is within the margin. Agreement between methods doesn't show that they're right.", "quantities": [{"quantity": "the edge of a hydroxyl's O at charge +1, in eV", "methods_and_checks": ["Plane-wave PAW DFT in VASP 6.6.1, with the potentials In_d, Ga_d_GW, Zn, O and H, at 450 eV, in a periodic amorphous cell of about 72 metal atoms, made self-consistent at the one k-point (¼, ¼, ¼). Each run begins with a rough one in PBEsol, which in a charged cell gives a BRMIX warning, as it starts from neutral atoms. Every run is a single point at a structure that r²SCAN relaxed in our DFT code, in a cell that a learned potential had quenched. A defect's structure is a minimum from a search about one site. It needn't be the lowest there, nor its charge the stable one. The cell has one defect for about 100 O, and a uniform background cancels any charge. Its O are matched to the perfect film's by the least movement, which also names any vacant site, and a distance from the defect is from the nearest of that site and its H. The O K edge is the absorption of X-rays by one O's 1s electron, in the dipole approximation, as the mean of three polarisations. The cell is made self-consistent, without spin, with a whole 1s electron or half of one taken from that O and from the cell, in the meta-GGA r²SCAN or LAK. With that density held, the empty levels are found at four special k-points. A line's energy is its level, plus the cost in total energy of the whole hole in the same functional, plus one constant for each method, which puts crystalline ZnO's highest peak at 537.6 eV, the median of seven published spectra, which span 1.1 eV. Lines are Gaussians, 1 eV wide at half height, and there are no vibrations or excitations of a second electron. Everything is for 528 to 548 eV. The edge is where the cross-section first reaches 0.25 Mb, the mean energy is weighted by it, and a peak is a maximum that stands out by 3% of the highest. An initial-state shift is the depth of r²SCAN's 1s level with no hole, less the mean in the perfect cell. For that, the levels of the half of the atoms that lie furthest from the defect are aligned with the perfect cell's. The O is the hydroxyl's, or at a vacancy the one within 4 Å whose level the vacancy changes most, up or down. It's compared with the O at the same site of the perfect film. A film's spectrum would be the mean over all its O. The initial-state shifts aren't corrected for the charged defect's periodic images or background. In, Ga and Zn count as bonded to O within 2.65, 2.35 and 2.5 Å, and to H within 2.45, 2.2 and 2.25, and H to O within 1.3. At three sites in r²SCAN with a whole hole, a 3×3×3 mesh in place of the four k-points changed the cross-section by 1% on average, and moved the edge and peaks by at most 0.1 eV, though a faint peak can come or go. No larger cell was tried, and no second code has repeated a spectrum. Six measured peaks of crystalline β-Ga₂O₃, In₂O₃ and Mg(OH)₂ were compared with our nearest ones. On the scale that we had fixed beforehand, from the highest peaks of ZnO and MgO, r²SCAN's with a whole hole were 1.0 eV off on average, or 30% of the peaks' spacing, which misses our bar of 15%. That matched different peaks of MgO, so after seeing the spectra we set the scale here on ZnO alone. On it the miss is 0.5 eV (15%) with a whole hole in either functional, which is no fresh test. Half a hole does as well on the oxides, but gives no separate first peak in the hydroxide. The heights weren't checked, and we found no measured spectrum of a film like these or of a defect."], "members": [{"member": "cell 1, site 138, O 123 (Zn3)", "note": "Its form leaves a lasting rearrangement of the film.", "r²SCAN, whole hole": 533.83, "r²SCAN, half a hole": 533.95, "LAK, whole hole": 533.8}, {"member": "cell 1, site 139, O 125 (InGaZn)", "r²SCAN, whole hole": 533.48, "r²SCAN, half a hole": 533.32, "LAK, whole hole": 533.55}, {"member": "cell 1, site 88, O 129 (Zn3)", "r²SCAN, whole hole": 533.84, "r²SCAN, half a hole": 533.79, "LAK, whole hole": 533.8}, {"member": "cell 2, site 124, O 133 (Ga2)", "note": "Its form leaves a lasting rearrangement of the film.", "r²SCAN, whole hole": 534.04, "r²SCAN, half a hole": 534.5, "LAK, whole hole": 534.18}, {"member": "cell 2, site 127, O 84 (InZn2)", "r²SCAN, whole hole": 533.18, "r²SCAN, half a hole": 533.25, "LAK, whole hole": 533.18}, {"member": "cell 2, site 146, O 144 (GaZn)", "r²SCAN, whole hole": 533.91, "r²SCAN, half a hole": 534.3, "LAK, whole hole": 533.86}, {"member": "cell 2, site 80, O 77 (InZn2)", "r²SCAN, whole hole": 533.6, "r²SCAN, half a hole": 533.58, "LAK, whole hole": 533.7}, {"member": "cell 3, site 112, O 79 (GaZn)", "r²SCAN, whole hole": 533.94, "r²SCAN, half a hole": 534.08, "LAK, whole hole": 533.92}, {"member": "cell 3, site 127, O 152 (GaZn)", "r²SCAN, whole hole": 533.11, "r²SCAN, half a hole": 533.92, "LAK, whole hole": 532.77}, {"member": "cell 3, site 132, O 94 (InZn)", "note": "Its form relaxes to another structure in HSE06.", "r²SCAN, whole hole": 533.17, "r²SCAN, half a hole": 533.4, "LAK, whole hole": 533.15}, {"member": "cell 4, site 107, O 71 (InZn)", "r²SCAN, whole hole": 533.11, "r²SCAN, half a hole": 533.5, "LAK, whole hole": 533.04}, {"member": "cell 4, site 108, O 123 (InZn2)", "note": "Its form leaves a lasting rearrangement of the film.", "r²SCAN, whole hole": 533.11, "r²SCAN, half a hole": 532.99, "LAK, whole hole": 533.2}, {"member": "cell 4, site 70, O 149 (Zn3)", "note": "Its form leaves a lasting rearrangement of the film.", "r²SCAN, whole hole": 533.56, "r²SCAN, half a hole": 533.61, "LAK, whole hole": 533.52}, {"member": "cell 4, site 91, O 106 (InGaZn)", "r²SCAN, whole hole": 533.67, "r²SCAN, half a hole": 533.82, "LAK, whole hole": 533.77}, {"member": "cell 5, site 100, O 100 (GaZn)", "r²SCAN, whole hole": 533.57, "r²SCAN, half a hole": 533.66, "LAK, whole hole": 533.6}, {"member": "cell 5, site 106, O 79 (InZn2)", "note": "Its form leaves a lasting rearrangement of the film.", "r²SCAN, whole hole": 533.61, "r²SCAN, half a hole": 533.71, "LAK, whole hole": 533.72}, {"member": "cell 5, site 107, O 107 (Ga2)", "r²SCAN, whole hole": 534.21, "r²SCAN, half a hole": 534.56, "LAK, whole hole": 534.08}, {"member": "cell 5, site 132, O 94 (GaZn)", "r²SCAN, whole hole": 533.23, "r²SCAN, half a hole": 533.27, "LAK, whole hole": 533.27}, {"member": "cell 6, site 112, O 76 (Zn3)", "r²SCAN, whole hole": 533.82, "r²SCAN, half a hole": 533.86, "LAK, whole hole": 533.88}, {"member": "cell 6, site 124, O 124 (GaZn)", "note": "Its form leaves a lasting rearrangement of the film. Its form lies over another that a wider search found at its site.", "r²SCAN, whole hole": 533.74, "r²SCAN, half a hole": 534.02, "LAK, whole hole": 533.77}, {"member": "cell 6, site 73, O 98 (GaZn2)", "r²SCAN, whole hole": 534.21, "r²SCAN, half a hole": 534.62, "LAK, whole hole": 534.23}, {"member": "cell 6, site 96, O 93 (InZn2)", "note": "Its form leaves a lasting rearrangement of the film.", "r²SCAN, whole hole": 533.6, "r²SCAN, half a hole": 533.66, "LAK, whole hole": 533.61}, {"member": "cell 7, site 102, O 128 (GaZn)", "r²SCAN, whole hole": 533.72, "r²SCAN, half a hole": 534.09, "LAK, whole hole": 533.56}, {"member": "cell 7, site 151, O 112 (GaZn2)", "r²SCAN, whole hole": 533.9, "r²SCAN, half a hole": 533.95, "LAK, whole hole": 533.92}, {"member": "cell 7, site 73, O 87 (InZn)", "r²SCAN, whole hole": 533.03, "r²SCAN, half a hole": 532.6, "LAK, whole hole": 533.05}, {"member": "cell 7, site 91, O 123 (Zn3)", "note": "Its form leaves a lasting rearrangement of the film.", "r²SCAN, whole hole": 534.0, "r²SCAN, half a hole": 534.18, "LAK, whole hole": 533.83}, {"member": "cell 8, site 103, O 100 (Zn3)", "note": "Its form leaves a lasting rearrangement of the film.", "r²SCAN, whole hole": 534.1, "r²SCAN, half a hole": 534.25, "LAK, whole hole": 534.07}, {"member": "cell 8, site 110, O 104 (Zn3)", "r²SCAN, whole hole": 533.49, "r²SCAN, half a hole": 533.6, "LAK, whole hole": 533.48}, {"member": "cell 8, site 132, O 93 (InZn2)", "r²SCAN, whole hole": 533.23, "r²SCAN, half a hole": 533.05, "LAK, whole hole": 533.27}, {"member": "cell 8, site 78, O 149 (Zn3)", "r²SCAN, whole hole": 534.04, "r²SCAN, half a hole": 534.07, "LAK, whole hole": 533.99}]}, {"quantity": "the mean energy of a hydroxyl's O at charge +1, in eV", "methods_and_checks": ["Plane-wave PAW DFT in VASP 6.6.1, with the potentials In_d, Ga_d_GW, Zn, O and H, at 450 eV, in a periodic amorphous cell of about 72 metal atoms, made self-consistent at the one k-point (¼, ¼, ¼). Each run begins with a rough one in PBEsol, which in a charged cell gives a BRMIX warning, as it starts from neutral atoms. Every run is a single point at a structure that r²SCAN relaxed in our DFT code, in a cell that a learned potential had quenched. A defect's structure is a minimum from a search about one site. It needn't be the lowest there, nor its charge the stable one. The cell has one defect for about 100 O, and a uniform background cancels any charge. Its O are matched to the perfect film's by the least movement, which also names any vacant site, and a distance from the defect is from the nearest of that site and its H. The O K edge is the absorption of X-rays by one O's 1s electron, in the dipole approximation, as the mean of three polarisations. The cell is made self-consistent, without spin, with a whole 1s electron or half of one taken from that O and from the cell, in the meta-GGA r²SCAN or LAK. With that density held, the empty levels are found at four special k-points. A line's energy is its level, plus the cost in total energy of the whole hole in the same functional, plus one constant for each method, which puts crystalline ZnO's highest peak at 537.6 eV, the median of seven published spectra, which span 1.1 eV. Lines are Gaussians, 1 eV wide at half height, and there are no vibrations or excitations of a second electron. Everything is for 528 to 548 eV. The edge is where the cross-section first reaches 0.25 Mb, the mean energy is weighted by it, and a peak is a maximum that stands out by 3% of the highest. An initial-state shift is the depth of r²SCAN's 1s level with no hole, less the mean in the perfect cell. For that, the levels of the half of the atoms that lie furthest from the defect are aligned with the perfect cell's. The O is the hydroxyl's, or at a vacancy the one within 4 Å whose level the vacancy changes most, up or down. It's compared with the O at the same site of the perfect film. A film's spectrum would be the mean over all its O. The initial-state shifts aren't corrected for the charged defect's periodic images or background. In, Ga and Zn count as bonded to O within 2.65, 2.35 and 2.5 Å, and to H within 2.45, 2.2 and 2.25, and H to O within 1.3. At three sites in r²SCAN with a whole hole, a 3×3×3 mesh in place of the four k-points changed the cross-section by 1% on average, and moved the edge and peaks by at most 0.1 eV, though a faint peak can come or go. No larger cell was tried, and no second code has repeated a spectrum. Six measured peaks of crystalline β-Ga₂O₃, In₂O₃ and Mg(OH)₂ were compared with our nearest ones. On the scale that we had fixed beforehand, from the highest peaks of ZnO and MgO, r²SCAN's with a whole hole were 1.0 eV off on average, or 30% of the peaks' spacing, which misses our bar of 15%. That matched different peaks of MgO, so after seeing the spectra we set the scale here on ZnO alone. On it the miss is 0.5 eV (15%) with a whole hole in either functional, which is no fresh test. Half a hole does as well on the oxides, but gives no separate first peak in the hydroxide. The heights weren't checked, and we found no measured spectrum of a film like these or of a defect."], "members": [{"member": "cell 1, site 138, O 123 (Zn3)", "note": "Its form leaves a lasting rearrangement of the film.", "r²SCAN, whole hole": 539.62, "r²SCAN, half a hole": 540.34, "LAK, whole hole": 539.61}, {"member": "cell 1, site 139, O 125 (InGaZn)", "r²SCAN, whole hole": 539.67, "LAK, whole hole": 539.69}, {"member": "cell 1, site 88, O 129 (Zn3)", "r²SCAN, whole hole": 539.53, "r²SCAN, half a hole": 540.21, "LAK, whole hole": 539.5}, {"member": "cell 2, site 124, O 133 (Ga2)", "note": "Its form leaves a lasting rearrangement of the film.", "r²SCAN, whole hole": 539.75, "r²SCAN, half a hole": 540.56, "LAK, whole hole": 539.8}, {"member": "cell 2, site 127, O 84 (InZn2)", "r²SCAN, whole hole": 539.5, "r²SCAN, half a hole": 540.12, "LAK, whole hole": 539.46}, {"member": "cell 2, site 146, O 144 (GaZn)", "r²SCAN, half a hole": 540.27}, {"member": "cell 2, site 80, O 77 (InZn2)", "r²SCAN, whole hole": 539.15, "r²SCAN, half a hole": 539.78, "LAK, whole hole": 539.14}, {"member": "cell 3, site 112, O 79 (GaZn)", "r²SCAN, whole hole": 539.88, "r²SCAN, half a hole": 540.66, "LAK, whole hole": 539.88}, {"member": "cell 3, site 127, O 152 (GaZn)", "r²SCAN, whole hole": 539.36, "r²SCAN, half a hole": 540.24, "LAK, whole hole": 539.31}, {"member": "cell 3, site 132, O 94 (InZn)", "note": "Its form relaxes to another structure in HSE06.", "r²SCAN, whole hole": 539.03, "r²SCAN, half a hole": 539.72, "LAK, whole hole": 538.98}, {"member": "cell 4, site 107, O 71 (InZn)", "r²SCAN, whole hole": 539.1, "r²SCAN, half a hole": 539.87, "LAK, whole hole": 539.06}, {"member": "cell 4, site 108, O 123 (InZn2)", "note": "Its form leaves a lasting rearrangement of the film.", "r²SCAN, whole hole": 539.71, "r²SCAN, half a hole": 540.35, "LAK, whole hole": 539.73}, {"member": "cell 4, site 70, O 149 (Zn3)", "note": "Its form leaves a lasting rearrangement of the film.", "r²SCAN, whole hole": 539.26, "r²SCAN, half a hole": 539.93, "LAK, whole hole": 539.24}, {"member": "cell 4, site 91, O 106 (InGaZn)", "r²SCAN, whole hole": 539.78, "r²SCAN, half a hole": 540.53, "LAK, whole hole": 539.82}, {"member": "cell 5, site 100, O 100 (GaZn)", "r²SCAN, whole hole": 539.46, "r²SCAN, half a hole": 540.16, "LAK, whole hole": 539.45}, {"member": "cell 5, site 106, O 79 (InZn2)", "note": "Its form leaves a lasting rearrangement of the film.", "r²SCAN, whole hole": 539.22, "r²SCAN, half a hole": 539.9, "LAK, whole hole": 539.23}, {"member": "cell 5, site 107, O 107 (Ga2)", "r²SCAN, whole hole": 539.39, "r²SCAN, half a hole": 540.18, "LAK, whole hole": 539.33}, {"member": "cell 5, site 132, O 94 (GaZn)", "r²SCAN, whole hole": 539.9, "r²SCAN, half a hole": 540.51, "LAK, whole hole": 539.92}, {"member": "cell 6, site 112, O 76 (Zn3)", "r²SCAN, whole hole": 539.82, "r²SCAN, half a hole": 540.49, "LAK, whole hole": 539.83}, {"member": "cell 6, site 124, O 124 (GaZn)", "note": "Its form leaves a lasting rearrangement of the film. Its form lies over another that a wider search found at its site.", "r²SCAN, whole hole": 539.71, "r²SCAN, half a hole": 540.44, "LAK, whole hole": 539.74}, {"member": "cell 6, site 73, O 98 (GaZn2)", "r²SCAN, whole hole": 539.45, "r²SCAN, half a hole": 540.2, "LAK, whole hole": 539.44}, {"member": "cell 6, site 96, O 93 (InZn2)", "note": "Its form leaves a lasting rearrangement of the film.", "r²SCAN, whole hole": 539.5, "r²SCAN, half a hole": 540.13, "LAK, whole hole": 539.49}, {"member": "cell 7, site 102, O 128 (GaZn)", "r²SCAN, whole hole": 539.14, "r²SCAN, half a hole": 539.86, "LAK, whole hole": 539.05}, {"member": "cell 7, site 151, O 112 (GaZn2)", "r²SCAN, whole hole": 539.87, "r²SCAN, half a hole": 540.67, "LAK, whole hole": 539.89}, {"member": "cell 7, site 73, O 87 (InZn)", "r²SCAN, whole hole": 539.74, "r²SCAN, half a hole": 540.43, "LAK, whole hole": 539.69}, {"member": "cell 7, site 91, O 123 (Zn3)", "note": "Its form leaves a lasting rearrangement of the film.", "r²SCAN, whole hole": 539.6, "r²SCAN, half a hole": 540.42, "LAK, whole hole": 539.49}, {"member": "cell 8, site 103, O 100 (Zn3)", "note": "Its form leaves a lasting rearrangement of the film.", "r²SCAN, half a hole": 540.06, "LAK, whole hole": 539.31}, {"member": "cell 8, site 110, O 104 (Zn3)", "r²SCAN, whole hole": 539.48, "r²SCAN, half a hole": 540.16, "LAK, whole hole": 539.45}, {"member": "cell 8, site 132, O 93 (InZn2)", "r²SCAN, whole hole": 539.26, "r²SCAN, half a hole": 539.83, "LAK, whole hole": 539.27}, {"member": "cell 8, site 78, O 149 (Zn3)", "r²SCAN, whole hole": 539.78, "r²SCAN, half a hole": 540.52, "LAK, whole hole": 539.75}]}, {"quantity": "the change from the perfect film in the edge of a hydroxyl's O at charge +1, in eV", "methods_and_checks": ["Plane-wave PAW DFT in VASP 6.6.1, with the potentials In_d, Ga_d_GW, Zn, O and H, at 450 eV, in a periodic amorphous cell of about 72 metal atoms, made self-consistent at the one k-point (¼, ¼, ¼). Each run begins with a rough one in PBEsol, which in a charged cell gives a BRMIX warning, as it starts from neutral atoms. Every run is a single point at a structure that r²SCAN relaxed in our DFT code, in a cell that a learned potential had quenched. A defect's structure is a minimum from a search about one site. It needn't be the lowest there, nor its charge the stable one. The cell has one defect for about 100 O, and a uniform background cancels any charge. Its O are matched to the perfect film's by the least movement, which also names any vacant site, and a distance from the defect is from the nearest of that site and its H. The O K edge is the absorption of X-rays by one O's 1s electron, in the dipole approximation, as the mean of three polarisations. The cell is made self-consistent, without spin, with a whole 1s electron or half of one taken from that O and from the cell, in the meta-GGA r²SCAN or LAK. With that density held, the empty levels are found at four special k-points. A line's energy is its level, plus the cost in total energy of the whole hole in the same functional, plus one constant for each method, which puts crystalline ZnO's highest peak at 537.6 eV, the median of seven published spectra, which span 1.1 eV. Lines are Gaussians, 1 eV wide at half height, and there are no vibrations or excitations of a second electron. Everything is for 528 to 548 eV. The edge is where the cross-section first reaches 0.25 Mb, the mean energy is weighted by it, and a peak is a maximum that stands out by 3% of the highest. An initial-state shift is the depth of r²SCAN's 1s level with no hole, less the mean in the perfect cell. For that, the levels of the half of the atoms that lie furthest from the defect are aligned with the perfect cell's. The O is the hydroxyl's, or at a vacancy the one within 4 Å whose level the vacancy changes most, up or down. It's compared with the O at the same site of the perfect film. A film's spectrum would be the mean over all its O. The initial-state shifts aren't corrected for the charged defect's periodic images or background. In, Ga and Zn count as bonded to O within 2.65, 2.35 and 2.5 Å, and to H within 2.45, 2.2 and 2.25, and H to O within 1.3. At three sites in r²SCAN with a whole hole, a 3×3×3 mesh in place of the four k-points changed the cross-section by 1% on average, and moved the edge and peaks by at most 0.1 eV, though a faint peak can come or go. No larger cell was tried, and no second code has repeated a spectrum. Six measured peaks of crystalline β-Ga₂O₃, In₂O₃ and Mg(OH)₂ were compared with our nearest ones. On the scale that we had fixed beforehand, from the highest peaks of ZnO and MgO, r²SCAN's with a whole hole were 1.0 eV off on average, or 30% of the peaks' spacing, which misses our bar of 15%. That matched different peaks of MgO, so after seeing the spectra we set the scale here on ZnO alone. On it the miss is 0.5 eV (15%) with a whole hole in either functional, which is no fresh test. Half a hole does as well on the oxides, but gives no separate first peak in the hydroxide. The heights weren't checked, and we found no measured spectrum of a film like these or of a defect."], "members": [{"member": "cell 1, site 138, O 123 (Zn3)", "note": "Its form leaves a lasting rearrangement of the film.", "r²SCAN, whole hole": 2.11, "r²SCAN, half a hole": 2.31, "LAK, whole hole": 2.16}, {"member": "cell 1, site 139, O 125 (InGaZn)", "r²SCAN, whole hole": 1.96, "r²SCAN, half a hole": 2.01, "LAK, whole hole": 2.05}, {"member": "cell 1, site 88, O 129 (Zn3)", "r²SCAN, whole hole": 2.19, "r²SCAN, half a hole": 2.2, "LAK, whole hole": 2.3}, {"member": "cell 2, site 124, O 133 (Ga2)", "note": "Its form leaves a lasting rearrangement of the film.", "r²SCAN, whole hole": 2.03, "r²SCAN, half a hole": 2.55, "LAK, whole hole": 2.3}, {"member": "cell 2, site 127, O 84 (InZn2)", "r²SCAN, whole hole": 1.69, "r²SCAN, half a hole": 1.98, "LAK, whole hole": 1.74}, {"member": "cell 2, site 146, O 144 (GaZn)", "r²SCAN, whole hole": 2.21, "r²SCAN, half a hole": 2.58, "LAK, whole hole": 2.13}, {"member": "cell 2, site 80, O 77 (InZn2)", "r²SCAN, whole hole": 2.14, "r²SCAN, half a hole": 2.36, "LAK, whole hole": 2.23}, {"member": "cell 3, site 112, O 79 (GaZn)", "r²SCAN, whole hole": 2.02, "r²SCAN, half a hole": 2.15, "LAK, whole hole": 2.14}, {"member": "cell 3, site 127, O 152 (GaZn)", "r²SCAN, whole hole": 0.83, "r²SCAN, half a hole": 1.69, "LAK, whole hole": 0.6}, {"member": "cell 3, site 132, O 94 (InZn)", "note": "Its form relaxes to another structure in HSE06.", "r²SCAN, whole hole": 2.04, "r²SCAN, half a hole": 2.48, "LAK, whole hole": 2.1}, {"member": "cell 4, site 107, O 71 (InZn)", "r²SCAN, whole hole": 1.76, "r²SCAN, half a hole": 2.25, "LAK, whole hole": 1.82}, {"member": "cell 4, site 108, O 123 (InZn2)", "note": "Its form leaves a lasting rearrangement of the film.", "r²SCAN, whole hole": 1.03, "r²SCAN, half a hole": 1.04}, {"member": "cell 4, site 70, O 149 (Zn3)", "note": "Its form leaves a lasting rearrangement of the film.", "r²SCAN, whole hole": 1.19, "r²SCAN, half a hole": 1.42, "LAK, whole hole": 1.26}, {"member": "cell 4, site 91, O 106 (InGaZn)", "r²SCAN, whole hole": 1.93, "r²SCAN, half a hole": 2.16, "LAK, whole hole": 2.07}, {"member": "cell 5, site 100, O 100 (GaZn)", "r²SCAN, whole hole": 1.94, "r²SCAN, half a hole": 2.22, "LAK, whole hole": 2.04}, {"member": "cell 5, site 106, O 79 (InZn2)", "note": "Its form leaves a lasting rearrangement of the film.", "r²SCAN, whole hole": 1.77, "r²SCAN, half a hole": 2.06, "LAK, whole hole": 1.91}, {"member": "cell 5, site 107, O 107 (Ga2)", "r²SCAN, whole hole": 2.34, "r²SCAN, half a hole": 2.52, "LAK, whole hole": 2.22}, {"member": "cell 5, site 132, O 94 (GaZn)", "r²SCAN, whole hole": 1.26, "r²SCAN, half a hole": 1.33, "LAK, whole hole": 1.37}, {"member": "cell 6, site 112, O 76 (Zn3)", "r²SCAN, whole hole": 1.74, "r²SCAN, half a hole": 1.89, "LAK, whole hole": 1.88}, {"member": "cell 6, site 124, O 124 (GaZn)", "note": "Its form leaves a lasting rearrangement of the film. Its form lies over another that a wider search found at its site.", "r²SCAN, whole hole": 1.45, "r²SCAN, half a hole": 1.76}, {"member": "cell 6, site 73, O 98 (GaZn2)", "r²SCAN, whole hole": 2.06, "r²SCAN, half a hole": 2.33, "LAK, whole hole": 2.1}, {"member": "cell 6, site 96, O 93 (InZn2)", "note": "Its form leaves a lasting rearrangement of the film.", "r²SCAN, whole hole": 1.66, "r²SCAN, half a hole": 1.87, "LAK, whole hole": 1.74}, {"member": "cell 7, site 102, O 128 (GaZn)", "r²SCAN, whole hole": 1.78, "r²SCAN, half a hole": 2.14, "LAK, whole hole": 1.65}, {"member": "cell 7, site 151, O 112 (GaZn2)", "r²SCAN, whole hole": 1.76, "r²SCAN, half a hole": 1.88, "LAK, whole hole": 1.91}, {"member": "cell 7, site 73, O 87 (InZn)", "r²SCAN, whole hole": 1.64, "r²SCAN, half a hole": 1.44, "LAK, whole hole": 1.7}, {"member": "cell 7, site 91, O 123 (Zn3)", "note": "Its form leaves a lasting rearrangement of the film.", "r²SCAN, whole hole": 1.92, "r²SCAN, half a hole": 2.15, "LAK, whole hole": 2.0}, {"member": "cell 8, site 103, O 100 (Zn3)", "note": "Its form leaves a lasting rearrangement of the film.", "r²SCAN, whole hole": 2.26, "r²SCAN, half a hole": 2.52, "LAK, whole hole": 2.33}, {"member": "cell 8, site 110, O 104 (Zn3)", "r²SCAN, whole hole": 1.58, "r²SCAN, half a hole": 1.78, "LAK, whole hole": 1.72}, {"member": "cell 8, site 132, O 93 (InZn2)", "r²SCAN, whole hole": 1.43, "r²SCAN, half a hole": 1.44, "LAK, whole hole": 1.54}, {"member": "cell 8, site 78, O 149 (Zn3)", "r²SCAN, whole hole": 2.24, "r²SCAN, half a hole": 2.45, "LAK, whole hole": 2.36}]}, {"quantity": "the change from the perfect film in the mean energy of a hydroxyl's O at charge +1, in eV", "methods_and_checks": ["Plane-wave PAW DFT in VASP 6.6.1, with the potentials In_d, Ga_d_GW, Zn, O and H, at 450 eV, in a periodic amorphous cell of about 72 metal atoms, made self-consistent at the one k-point (¼, ¼, ¼). Each run begins with a rough one in PBEsol, which in a charged cell gives a BRMIX warning, as it starts from neutral atoms. Every run is a single point at a structure that r²SCAN relaxed in our DFT code, in a cell that a learned potential had quenched. A defect's structure is a minimum from a search about one site. It needn't be the lowest there, nor its charge the stable one. The cell has one defect for about 100 O, and a uniform background cancels any charge. Its O are matched to the perfect film's by the least movement, which also names any vacant site, and a distance from the defect is from the nearest of that site and its H. The O K edge is the absorption of X-rays by one O's 1s electron, in the dipole approximation, as the mean of three polarisations. The cell is made self-consistent, without spin, with a whole 1s electron or half of one taken from that O and from the cell, in the meta-GGA r²SCAN or LAK. With that density held, the empty levels are found at four special k-points. A line's energy is its level, plus the cost in total energy of the whole hole in the same functional, plus one constant for each method, which puts crystalline ZnO's highest peak at 537.6 eV, the median of seven published spectra, which span 1.1 eV. Lines are Gaussians, 1 eV wide at half height, and there are no vibrations or excitations of a second electron. Everything is for 528 to 548 eV. The edge is where the cross-section first reaches 0.25 Mb, the mean energy is weighted by it, and a peak is a maximum that stands out by 3% of the highest. An initial-state shift is the depth of r²SCAN's 1s level with no hole, less the mean in the perfect cell. For that, the levels of the half of the atoms that lie furthest from the defect are aligned with the perfect cell's. The O is the hydroxyl's, or at a vacancy the one within 4 Å whose level the vacancy changes most, up or down. It's compared with the O at the same site of the perfect film. A film's spectrum would be the mean over all its O. The initial-state shifts aren't corrected for the charged defect's periodic images or background. In, Ga and Zn count as bonded to O within 2.65, 2.35 and 2.5 Å, and to H within 2.45, 2.2 and 2.25, and H to O within 1.3. At three sites in r²SCAN with a whole hole, a 3×3×3 mesh in place of the four k-points changed the cross-section by 1% on average, and moved the edge and peaks by at most 0.1 eV, though a faint peak can come or go. No larger cell was tried, and no second code has repeated a spectrum. Six measured peaks of crystalline β-Ga₂O₃, In₂O₃ and Mg(OH)₂ were compared with our nearest ones. On the scale that we had fixed beforehand, from the highest peaks of ZnO and MgO, r²SCAN's with a whole hole were 1.0 eV off on average, or 30% of the peaks' spacing, which misses our bar of 15%. That matched different peaks of MgO, so after seeing the spectra we set the scale here on ZnO alone. On it the miss is 0.5 eV (15%) with a whole hole in either functional, which is no fresh test. Half a hole does as well on the oxides, but gives no separate first peak in the hydroxide. The heights weren't checked, and we found no measured spectrum of a film like these or of a defect."], "members": [{"member": "cell 1, site 138, O 123 (Zn3)", "note": "Its form leaves a lasting rearrangement of the film.", "r²SCAN, whole hole": 1.04, "r²SCAN, half a hole": 1.52, "LAK, whole hole": 1.13}, {"member": "cell 1, site 139, O 125 (InGaZn)", "r²SCAN, whole hole": 0.91, "r²SCAN, half a hole": 1.32, "LAK, whole hole": 0.96}, {"member": "cell 1, site 88, O 129 (Zn3)", "r²SCAN, whole hole": 1.01, "r²SCAN, half a hole": 1.48, "LAK, whole hole": 1.07}, {"member": "cell 2, site 124, O 133 (Ga2)", "note": "Its form leaves a lasting rearrangement of the film.", "r²SCAN, whole hole": 0.91, "r²SCAN, half a hole": 1.41, "LAK, whole hole": 0.98}, {"member": "cell 2, site 127, O 84 (InZn2)", "r²SCAN, whole hole": 0.87, "r²SCAN, half a hole": 1.37, "LAK, whole hole": 0.86}, {"member": "cell 2, site 146, O 144 (GaZn)", "r²SCAN, whole hole": 0.86, "r²SCAN, half a hole": 1.38, "LAK, whole hole": 0.88}, {"member": "cell 2, site 80, O 77 (InZn2)", "r²SCAN, whole hole": 0.97, "r²SCAN, half a hole": 1.41, "LAK, whole hole": 1.02}, {"member": "cell 3, site 112, O 79 (GaZn)", "r²SCAN, whole hole": 1.11, "r²SCAN, half a hole": 1.52, "LAK, whole hole": 1.16}, {"member": "cell 3, site 127, O 152 (GaZn)", "r²SCAN, half a hole": 1.24, "LAK, whole hole": 0.71}, {"member": "cell 3, site 132, O 94 (InZn)", "note": "Its form relaxes to another structure in HSE06.", "r²SCAN, whole hole": 0.85, "r²SCAN, half a hole": 1.44, "LAK, whole hole": 0.87}, {"member": "cell 4, site 107, O 71 (InZn)", "r²SCAN, whole hole": 0.61, "LAK, whole hole": 0.64}, {"member": "cell 4, site 108, O 123 (InZn2)", "note": "Its form leaves a lasting rearrangement of the film.", "r²SCAN, whole hole": 1.01, "r²SCAN, half a hole": 1.4, "LAK, whole hole": 1.09}, {"member": "cell 4, site 70, O 149 (Zn3)", "note": "Its form leaves a lasting rearrangement of the film.", "r²SCAN, whole hole": 0.57, "r²SCAN, half a hole": 0.88, "LAK, whole hole": 0.57}, {"member": "cell 4, site 91, O 106 (InGaZn)", "r²SCAN, whole hole": 1.16, "r²SCAN, half a hole": 1.62}, {"member": "cell 5, site 100, O 100 (GaZn)", "r²SCAN, whole hole": 1.06, "r²SCAN, half a hole": 1.6, "LAK, whole hole": 1.07}, {"member": "cell 5, site 106, O 79 (InZn2)", "note": "Its form leaves a lasting rearrangement of the film.", "r²SCAN, whole hole": 0.9, "LAK, whole hole": 0.93}, {"member": "cell 5, site 107, O 107 (Ga2)", "r²SCAN, whole hole": 1.16, "r²SCAN, half a hole": 1.59, "LAK, whole hole": 1.15}, {"member": "cell 5, site 132, O 94 (GaZn)", "r²SCAN, whole hole": 0.83, "r²SCAN, half a hole": 1.12, "LAK, whole hole": 0.86}, {"member": "cell 6, site 112, O 76 (Zn3)", "r²SCAN, whole hole": 1.34, "r²SCAN, half a hole": 1.82, "LAK, whole hole": 1.4}, {"member": "cell 6, site 124, O 124 (GaZn)", "note": "Its form leaves a lasting rearrangement of the film. Its form lies over another that a wider search found at its site.", "r²SCAN, whole hole": 1.1, "r²SCAN, half a hole": 1.48, "LAK, whole hole": 1.18}, {"member": "cell 6, site 73, O 98 (GaZn2)", "r²SCAN, whole hole": 0.72, "r²SCAN, half a hole": 1.13, "LAK, whole hole": 0.76}, {"member": "cell 6, site 96, O 93 (InZn2)", "note": "Its form leaves a lasting rearrangement of the film.", "r²SCAN, whole hole": 1.38, "r²SCAN, half a hole": 1.88, "LAK, whole hole": 1.43}, {"member": "cell 7, site 102, O 128 (GaZn)", "r²SCAN, whole hole": 0.89, "r²SCAN, half a hole": 1.31, "LAK, whole hole": 0.85}, {"member": "cell 7, site 151, O 112 (GaZn2)", "r²SCAN, whole hole": 0.72, "r²SCAN, half a hole": 1.22, "LAK, whole hole": 0.78}, {"member": "cell 7, site 73, O 87 (InZn)", "r²SCAN, whole hole": 1.29, "r²SCAN, half a hole": 1.79, "LAK, whole hole": 1.34}, {"member": "cell 7, site 91, O 123 (Zn3)", "note": "Its form leaves a lasting rearrangement of the film.", "r²SCAN, whole hole": 0.63, "r²SCAN, half a hole": 1.18, "LAK, whole hole": 0.6}, {"member": "cell 8, site 103, O 100 (Zn3)", "note": "Its form leaves a lasting rearrangement of the film.", "r²SCAN, whole hole": 0.59, "r²SCAN, half a hole": 1.14, "LAK, whole hole": 0.64}, {"member": "cell 8, site 110, O 104 (Zn3)", "r²SCAN, whole hole": 0.93, "r²SCAN, half a hole": 1.38, "LAK, whole hole": 1.01}, {"member": "cell 8, site 132, O 93 (InZn2)", "r²SCAN, whole hole": 0.83, "r²SCAN, half a hole": 1.22, "LAK, whole hole": 0.9}, {"member": "cell 8, site 78, O 149 (Zn3)", "r²SCAN, whole hole": 1.02, "r²SCAN, half a hole": 1.58, "LAK, whole hole": 1.09}]}]}